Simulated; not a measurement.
{"formula": "CsCrP2Se4S3", "space_group": "C2", "property": "effective masses", "method": {"name": "r²SCAN+rVV10 without spin–orbit coupling or phonons, as the bare bands' conductivity masses, averaged over each edge's carriers at 300 K", "program": "The DFT code and BoltzTraP2 26.3.1"}, "notes": ["A carrier's mass is the harmonic mean over directions.", "The distance to the next band is the least at one k-point, among the states within 0.1 eV of the edge.", "The moments are held in their order, which a real crystal may have lost at 300 K. Another order, even of nearly the same energy, can halve or double a heavy mass.", "The remaining notes are on the crystal's structure and ground state.", "Without a U, the gap in r²SCAN+rVV10 of a compound with moments on an open d shell can be several times too narrow.", "r²SCAN+rVV10 can choose the wrong magnetic order, or give one to a crystal that really has none."], "caution": "Some of these results are doubtful; see the notes after them.", "structure": {"cell": {"a": 8.895, "b": 9.803, "c": 6.797, "beta": 99.5}, "sites": [["Cs", "2a", 0, 0, 0], ["Cr", "2b", 0, 0.5731, 0.5], ["P", "4c", 0.1963, 0.2328, 0.5746], ["Se", "4c", 0.1529, 0.6028, 0.2187], ["Se", "4c", 0.1859, 0.7492, 0.6819], ["S", "2b", 0, 0.1036, 0.5], ["S", "4c", 0.1431, 0.4032, 0.7144]], "relaxed_in": "r²SCAN+rVV10", "starting_structure": "a calculated one from the Open Quantum Materials Database"}, "values": {"electron_mass_mₑ": 3.6, "electron_masses_by_direction_mₑ": {"along b": 2.0, "at 11° from the normal to the bc plane": 5.7, "at 11° from c": 6.2}, "electron_density_of_states_mass_mₑ": 6.2, "effective_density_of_conduction_states_at_300_K_per_cm3": 3.9e+20, "distance_to_the_next_conduction_band_of_its_spin_eV": 0.01, "hole_mass_mₑ": 5.2, "hole_masses_by_direction_mₑ": {"at 4° from the normal to the bc plane": 2.3, "at 4° from c": 9.1, "along b": 23}, "hole_density_of_states_mass_mₑ": 5.2, "effective_density_of_valence_states_at_300_K_per_cm3": 3e+20, "distance_to_the_next_valence_band_of_its_spin_eV": 0.1}, "ground_state": {"method": "r²SCAN+rVV10", "program": "dft", "energy_above_hull_meV_per_atom": 0, "magnetic_order": "antiferromagnetic"}, "notes_on_the_results": {"notes": ["The magnetic cell is twice as large as the crystal's primitive cell. That folds the bands, so the next band can be the same one, brought from another wavevector."], "on_the_method": {"known_error": "We have no test on magnets or on bands as narrow as its electrons' and holes', whose masses depend strongly on the functional, and whose real carriers often hop as small polarons."}}, "run_times": {"this_property": ["r²SCAN+rVV10 single point with band energies, 6 runs (22 atoms, 75 k-points, spin-polarised): from 16 s (bands at 1 k-point) to 11 min (bands at 320 k-points) on 16 vCPUs, summing to 24 min.", "BoltzTraP2, band interpolation and Boltzmann transport (22 atoms, 18 bands, 475 irreducible k-points): 14 s on 4 vCPUs (AMD EPYC).", "Together these used 6.5 vCPU-hours."]}}